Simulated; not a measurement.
{"formula": "Mg2Pd3", "space_group": "P4/mmm", "property": "Bader charges", "method": {"name": "r²SCAN, with Bader's analysis of the density", "program": "our DFT code", "known_error": "In our tests on over 100 crystals, our DFT code's and VASP's mean charges of an element differed by 0.01 e in the median, and by about 0.3 e at most, in perchlorates, where our DFT code's match a calculation with all the electrons."}, "notes": ["Sites are numbered by element in the order of the structure's list, and are given only where an element's atoms differ by 0.05 e or more.", "A Bader charge is not an oxidation state: in a salt it's usually smaller, and in an alloy it also counts how the atoms share the space.", "Our own script averages the atoms' charges, and gives any maximum of the density on a bond between two like atoms of a non-metal or metalloid to those atoms.", "Electrons between the atoms, as in an electride, count as an atom's unless the density has a maximum there."], "values": {"mean_charges_e": {"Mg": 1.59, "Pd": -1.06}, "charges_of_unlike_sites_e": {"Pd1": -0.21, "Pd2": -1.57, "Pd3": -0.79, "Pd4": -1.49}, "mean_basin_volumes_Å3": {"Mg": 5.5, "Pd": 22.2}}, "structure": {"cell": {"a": 3.187, "c": 15.287}, "sites": [["Mg", "2g", 0, 0, 0.1935], ["Mg", "2g", 0, 0, 0.3989], ["Pd", "1a", 0, 0, 0], ["Pd", "1d", 0.5, 0.5, 0.5], ["Pd", "2h", 0.5, 0.5, 0.1026], ["Pd", "2h", 0.5, 0.5, 0.2988]], "relaxed_in": "r²SCAN", "starting_structure": "a calculated one from the Alexandria database"}, "ground_state": {"method": "r²SCAN", "program": "our DFT code", "energy_above_hull_meV_per_atom": 57, "magnetic_order": "none"}, "notes_on_the_results": {"notes": ["The remaining notes are on the crystal's structure and ground state.", "The crystal lies 57 meV per atom above another structure of this formula, one built by analogy with a form of Mg₄PdAu₅, in space group C2/m."]}, "run_times": {"this_property": ["Our DFT code, r²SCAN single point with Bader charges (10 atoms, 576 k-points): 39 s on 4 vCPUs (Intel Xeon)."]}}